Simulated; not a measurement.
{"material": "amorphous SiO₂/largely crystalline HfO₂ with an oxide layer of 50% In and 50% Nb", "family": "dipole layers between amorphous silica and largely crystalline hafnia", "design": {"dopant": "Nb", "codopant": "In", "share": 50}, "added_cations_1e14_per_cm2": {"In": 3.63, "Nb": 3.63}, "method": "Learned potentials made this structure. NEP89 quenched the two films, and PET-MAD relaxed them, and then, with every mass set to 25 u, melted the middle of the stack at 5000 K, held it at 3200 K for 4.5 ps, cooled it to 1400 K in 9 ps and then to 100 K, and relaxed it. r²SCAN at 500 eV (PAW, Γ point, dipole correction) then relaxed it for up to 12 steps, towards 0.12 eV/Å. Atoms tagged 0 stayed where the potentials put them, and those tagged 2 moved as one body. The undoped stacks' and crystalline oxides' values were calculated beforehand in the DFT code, with the same PAW files. A threshold shift is the vacuum step of a blank, which is the same stack with a layer of HfO₂, less this stack's.", "check_against_measurements": "This method missed its check: for six elements, differences between mean shifts were 0.32 V off, where 0.25 was allowed and predicting no change gives 0.44. That supports a large change's direction, and not its size. The other quantities are unchecked. No measured shift was compared for In. No measured shift was compared for Nb.", "limits": "There is no silicon channel, gate metal or fixed charge, and the layer was put at the interface by hand. The potentials have no explicit long-range electrostatics. PET-MAD's energies favour large dipoles more than r²SCAN's do, so it probably exaggerates differences between layers. The slab's free faces can set its gap. The melt's height is fixed by an assumed volume for each oxide, which the added thickness mostly repeats.", "note": "This is one small glass. Its step scatters from glass to glass by 0.6 to 1.2 V, depending on the layer, so only the mean of many is a prediction. A state's shares are as the DFT code divides it among the atoms, and another division would give other shares.", "zero_of_the_shifts": "The blank only adds HfO₂ to HfO₂, which should shift nothing, yet its vacuum step lies 0.26 ± 0.05 V from that of the stack with no layer, for an unknown cause. So the zero of these shifts is unsure by about that much, and those from the blank were mostly more negative than the measured ones. This layer's mean shift is negative from the blank and positive from the stack with no layer, so the calculation doesn't show which way it moves a threshold.", "threshold_shift_of_all_cells_V": {"mean": -0.036, "standard_error": 0.068, "cells": 126, "mean_from_the_stack_with_no_layer": 0.229}, "r2SCAN": {"vacuum_step_hafnia_less_silica_eV": -1.386, "slab_gap_eV": 2.98, "highest_filled_state_shares": {"O": 0.96, "Si": 0.0, "Hf": 0.04, "In": 0.0, "Nb": 0.0}, "lowest_empty_state_shares": {"O": 0.47, "Si": 0.01, "Hf": 0.04, "In": 0.28, "Nb": 0.19}, "threshold_shift_V": -0.076, "largest_force_left_eV_per_angstrom": 0.57, "dopants": {"In": {"effective_coordination_number": 4.5, "oxygen_bond_angstrom": 2.107, "share_of_its_oxygens_on_Si": 0.44, "share_of_its_oxygens_on_Hf": 0.62}, "Nb": {"effective_coordination_number": 4.59, "oxygen_bond_angstrom": 1.922, "share_of_its_oxygens_on_Si": 0.21, "share_of_its_oxygens_on_Hf": 0.53}}, "Si_O_Si_bridges": 43, "oxygens_on_one_Si": 10, "O_O_bonds": 0}, "structure_from_the_learned_potentials": {"cell_angstrom": [10.5, 10.5, 29.0], "elements": "O Si O O O O O O O O O O O Si Si Si O O Si Si O O O O Si Si O Si Si O Si O Si O O O O Si O Si Si O O O Si O O O O O Si O O O O O O O Si O Si O Si O O Si Si Si Si O O O Hf O O Hf Hf O O O O O O O O O O O O Hf O O O Hf O Hf O O O O O O Hf O Hf O O Hf Hf Hf O O Hf O O O Hf Hf O O O O Hf O Hf Hf O Hf O Hf O Hf O O Hf Hf O O O Hf O O O Hf O O O In O Nb O O Nb O O O O In Nb In In O O O O O O Nb", "tags": "011001110001000011001101111100011001001110000010100101100001111000110011111211222221112122211112112122211122112122221122112121221122211222111212111111111111111111111111", "positions_angstrom": [[9.02, 7.674, 5.943], [7.382, 7.324, 14.078], [3.749, 7.284, 10.135], [6.569, 7.898, 8.553], [5.704, 0.952, 7.595], [2.373, 8.628, 12.194], [0.284, 5.946, 19.841], [2.544, 1.91, 9.447], [7.184, 9.766, 6.005], [5.627, 4.313, 5.377], [6.888, 3.154, 7.262], [1.361, 3.459, 11.355], [9.786, 10.264, 5.903], [10.114, 6.482, 6.281], [3.222, 9.884, 6.223], [6.782, 3.162, 5.634], [10.312, 7.785, 12.504], [1.769, 6.615, 13.672], [4.653, 4.762, 6.643], [9.652, 3.538, 5.918], [5.916, 6.128, 10.373], [1.409, 6.509, 10.845], [3.261, 10.345, 7.775], [5.853, 2.612, 9.641], [9.019, 8.713, 11.947], [2.54, 6.322, 9.665], [1.655, 9.925, 10.016], [1.388, 7.343, 12.232], [9.175, 4.836, 8.54], [6.327, 1.685, 5.143], [5.993, 0.391, 6.071], [6.715, 10.078, 9.843], [2.479, 10.059, 11.419], [0.166, 2.249, 5.776], [3.303, 5.57, 6.218], [7.404, 6.029, 13.059], [5.41, 5.811, 7.609], [2.508, 6.942, 6.635], [3.966, 10.29, 10.773], [5.561, 2.504, 11.236], [7.672, 8.892, 9.24], [2.224, 7.022, 8.228], [3.272, 8.268, 6.143], [9.987, 6.098, 7.873], [8.67, 9.215, 6.434], [1.891, 0.118, 5.602], [8.479, 8.203, 10.491], [4.352, 3.371, 7.479], [6.654, 3.433, 12.006], [10.084, 5.055, 5.471], [0.534, 0.724, 6.305], [9.866, 4.296, 9.878], [1.067, 7.062, 5.924], [1.925, 0.71, 12.381], [5.593, 8.559, 11.61], [8.748, 9.251, 8.055], [8.274, 3.358, 5.062], [9.363, 3.619, 7.501], [5.638, 2.512, 8.068], [4.01, 3.017, 11.359], [5.565, 10.085, 11.005], [9.453, 10.216, 11.809], [10.294, 3.907, 11.374], [4.597, 10.316, 5.503], [0.81, 0.624, 7.935], [6.348, 6.304, 8.809], [2.69, 3.239, 10.404], [4.932, 7.103, 11.227], [2.168, 0.381, 8.825], [7.698, 5.417, 8.804], [5.868, 0.993, 11.792], [2.828, 4.699, 9.607], [3.861, 7.856, 17.984], [5.88, 7.449, 14.649], [6.157, 5.765, 17.034], [2.073, 0.709, 23.506], [1.938, 9.556, 19.712], [4.147, 6.145, 19.221], [3.822, 7.108, 23.937], [3.822, 9.915, 23.878], [7.321, 9.917, 23.886], [7.324, 1.858, 23.936], [3.823, 4.666, 23.883], [5.407, 0.877, 18.422], [7.283, 3.474, 20.274], [3.768, 3.839, 20.402], [9.063, 4.712, 21.93], [3.814, 5.02, 15.495], [9.071, 7.434, 22.122], [9.072, 0.712, 23.508], [5.571, 9.96, 21.924], [9.432, 2.685, 12.055], [9.032, 5.875, 18.046], [7.341, 7.018, 18.107], [0.173, 8.651, 20.269], [2.073, 5.96, 23.51], [2.097, 7.43, 18.989], [4.271, 2.622, 16.321], [9.062, 9.961, 21.924], [5.602, 3.603, 18.312], [7.32, 4.668, 23.891], [5.572, 4.712, 21.929], [5.574, 0.711, 23.509], [2.104, 4.118, 18.385], [5.491, 4.795, 19.869], [4.787, 10.355, 15.69], [3.822, 1.856, 23.936], [0.323, 3.297, 22.41], [0.096, 7.238, 18.269], [2.297, 5.321, 19.922], [2.07, 4.708, 21.927], [7.427, 8.761, 20.284], [3.824, 8.546, 22.407], [2.073, 2.182, 22.118], [5.573, 7.433, 22.124], [2.07, 9.957, 21.923], [4.031, 6.752, 14.486], [9.085, 4.703, 19.763], [0.32, 9.916, 23.875], [0.323, 7.108, 23.936], [0.513, 9.129, 15.023], [8.867, 3.726, 14.62], [0.323, 8.545, 22.406], [6.349, 4.205, 14.592], [7.323, 3.302, 22.413], [9.188, 9.948, 19.553], [7.324, 7.11, 23.938], [3.823, 3.297, 22.41], [0.208, 3.498, 20.329], [7.068, 2.264, 18.59], [0.324, 1.857, 23.935], [9.071, 5.962, 23.513], [5.575, 2.184, 22.124], [0.5, 3.221, 16.555], [9.165, 2.53, 16.16], [5.574, 5.961, 23.514], [9.073, 2.185, 22.122], [0.321, 4.666, 23.881], [9.496, 0.724, 17.416], [5.803, 9.836, 19.78], [3.922, 8.95, 20.302], [2.072, 7.431, 22.12], [7.572, 0.658, 19.7], [7.322, 8.551, 22.41], [8.978, 3.133, 18.325], [7.187, 6.008, 19.791], [3.271, 9.842, 18.133], [1.989, 4.628, 16.4], [8.864, 8.455, 18.173], [5.622, 4.059, 16.217], [7.127, 2.623, 16.547], [3.394, 7.67, 16.133], [4.04, 0.801, 16.891], [0.794, 6.357, 16.539], [9.996, 1.131, 14.916], [0.653, 0.645, 19.604], [4.343, 6.418, 12.548], [0.669, 2.469, 18.601], [0.464, 10.407, 16.307], [10.472, 1.064, 12.86], [10.484, 7.148, 14.761], [2.021, 0.899, 16.51], [5.79, 8.445, 18.247], [7.92, 8.54, 13.139], [8.486, 7.092, 15.259], [9.685, 5.064, 12.355], [0.752, 9.212, 17.786], [7.981, 4.263, 13.078]]}, "structure_after_r2SCAN": {"cell_angstrom": [10.5, 10.5, 29.0], "elements": "O Si O O O O O O O O O O O Si Si Si O O Si Si O O O O Si Si O Si Si O Si O Si O O O O Si O Si Si O O O Si O O O O O Si O O O O O O O Si O Si O Si O O Si Si Si Si O O O Hf O O Hf Hf O O O O O O O O O O O O Hf O O O Hf O Hf O O O O O O Hf O Hf O O Hf Hf Hf O O Hf O O O Hf Hf O O O O Hf O Hf Hf O Hf O Hf O Hf O O Hf Hf O O O Hf O O O Hf O O O In O Nb O O Nb O O O O In Nb In In O O O O O O Nb", "tags": "011001110001000011001101111100011001001110000010100101100001111000110011111211222221112122211112112122211122112122221122112121221122211222111212111111111111111111111111", "positions_angstrom": [[9.02, 7.674, 5.943], [7.338, 7.068, 14.035], [3.795, 7.298, 10.074], [6.569, 7.898, 8.553], [5.704, 0.952, 7.595], [2.412, 8.619, 12.171], [0.373, 5.64, 19.525], [2.561, 1.904, 9.441], [7.184, 9.766, 6.005], [5.627, 4.313, 5.377], [6.888, 3.154, 7.262], [1.4, 3.457, 11.334], [9.786, 10.264, 5.903], [10.114, 6.482, 6.281], [3.222, 9.884, 6.223], [6.782, 3.162, 5.634], [10.358, 7.733, 12.388], [1.849, 6.498, 13.513], [4.653, 4.762, 6.643], [9.652, 3.538, 5.918], [5.945, 6.112, 10.362], [1.454, 6.499, 10.782], [3.261, 10.345, 7.775], [5.813, 2.536, 9.63], [9.009, 8.604, 11.944], [2.595, 6.309, 9.633], [1.663, 9.915, 10.009], [1.438, 7.332, 12.165], [9.175, 4.836, 8.54], [6.327, 1.685, 5.143], [5.993, 0.391, 6.071], [6.738, 10.065, 9.856], [2.517, 10.04, 11.392], [0.166, 2.249, 5.776], [3.303, 5.57, 6.218], [7.487, 5.767, 13.039], [5.41, 5.811, 7.609], [2.508, 6.942, 6.635], [3.993, 10.267, 10.735], [5.56, 2.446, 11.217], [7.682, 8.876, 9.239], [2.224, 7.022, 8.228], [3.272, 8.268, 6.143], [9.987, 6.098, 7.873], [8.67, 9.215, 6.434], [1.891, 0.118, 5.602], [8.461, 8.143, 10.475], [4.352, 3.371, 7.479], [6.732, 3.379, 11.822], [10.084, 5.055, 5.471], [0.534, 0.724, 6.305], [9.836, 4.446, 9.972], [1.067, 7.062, 5.924], [1.941, 0.701, 12.329], [5.607, 8.532, 11.615], [8.748, 9.251, 8.055], [8.274, 3.358, 5.062], [9.363, 3.619, 7.501], [5.638, 2.512, 8.068], [4.024, 2.984, 11.374], [5.585, 10.055, 11.008], [9.316, 10.147, 11.849], [10.368, 3.988, 11.424], [4.597, 10.316, 5.503], [0.81, 0.624, 7.935], [6.348, 6.304, 8.809], [2.731, 3.233, 10.391], [4.953, 7.088, 11.186], [2.168, 0.381, 8.825], [7.698, 5.417, 8.804], [5.86, 0.953, 11.822], [2.89, 4.686, 9.592], [4.054, 7.487, 17.837], [5.836, 7.196, 14.54], [6.15, 5.306, 16.601], [2.23, 0.417, 23.258], [2.072, 9.219, 19.46], [4.29, 5.792, 19.004], [3.979, 6.816, 23.689], [3.979, 9.623, 23.63], [7.478, 9.625, 23.638], [7.481, 1.566, 23.688], [3.98, 4.374, 23.635], [5.513, 0.506, 18.176], [7.405, 3.16, 20.028], [3.919, 3.516, 20.151], [9.22, 4.42, 21.682], [3.887, 4.615, 15.188], [9.228, 7.142, 21.874], [9.229, 0.42, 23.26], [5.728, 9.668, 21.676], [9.436, 2.72, 11.967], [9.222, 5.445, 17.632], [7.558, 6.586, 17.412], [0.329, 8.341, 20.052], [2.23, 5.668, 23.262], [2.231, 7.048, 18.739], [4.186, 2.264, 16.153], [9.218, 9.669, 21.676], [5.685, 3.253, 18.058], [7.477, 4.376, 23.643], [5.728, 4.42, 21.681], [5.731, 0.419, 23.262], [2.216, 3.811, 18.139], [5.66, 4.485, 19.623], [4.992, 10.024, 15.419], [3.979, 1.564, 23.688], [0.48, 3.005, 22.162], [0.287, 6.848, 17.9], [2.424, 4.994, 19.672], [2.227, 4.416, 21.68], [7.603, 8.456, 20.08], [3.981, 8.254, 22.159], [2.23, 1.889, 21.87], [5.73, 7.141, 21.876], [2.227, 9.665, 21.675], [3.97, 6.439, 14.368], [9.188, 4.415, 19.445], [0.477, 9.624, 23.628], [0.48, 6.816, 23.688], [0.226, 8.5, 14.999], [8.949, 3.477, 14.626], [0.48, 8.253, 22.158], [6.424, 3.634, 14.338], [7.48, 3.01, 22.165], [9.315, 9.538, 19.288], [7.481, 6.818, 23.69], [3.98, 3.005, 22.162], [0.34, 3.22, 20.086], [7.143, 1.89, 18.391], [0.481, 1.565, 23.687], [9.228, 5.67, 23.265], [5.732, 1.892, 21.876], [0.676, 2.652, 16.365], [9.261, 2.11, 16.018], [5.73, 5.669, 23.266], [9.23, 1.893, 21.874], [0.478, 4.374, 23.633], [9.599, 0.274, 17.226], [5.984, 9.451, 19.508], [4.093, 8.573, 20.022], [2.229, 7.139, 21.872], [7.712, 0.293, 19.426], [7.479, 8.258, 22.162], [9.082, 2.757, 18.092], [7.33, 5.645, 19.229], [3.419, 9.478, 17.883], [2.12, 4.085, 16.113], [9.013, 8.006, 17.953], [5.655, 3.566, 16.008], [7.188, 2.17, 16.349], [3.445, 7.312, 16.035], [4.109, 0.356, 16.603], [0.913, 5.839, 16.179], [10.035, 0.755, 14.717], [0.858, 0.324, 19.366], [4.348, 6.312, 12.425], [0.807, 2.133, 18.432], [0.497, 9.931, 16.043], [10.47, 1.031, 12.691], [10.378, 6.485, 14.461], [2.187, 0.231, 15.989], [6.028, 8.016, 17.983], [7.972, 8.279, 13.164], [8.355, 6.748, 15.301], [9.976, 5.004, 12.673], [0.902, 8.861, 17.606], [7.996, 3.987, 13.092]]}, "run_times": ["melt and quench of 2 cells with the learned potential PET-MAD, 64 runs (168 atoms): 4,223 to 6,777 s each on 4 vCPUs (AMD EPYC).", "r²SCAN relaxation, 127 runs (168 atoms): 143 to 1,041 s each on 16 vCPUs (AMD EPYC, Intel Xeon).", "HSE06 single point, 4 runs (168 atoms): 606 to 761 s each on 16 vCPUs (AMD EPYC, Intel Xeon)."]}